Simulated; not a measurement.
{"formula": "Gd9Bi5O5", "space_group": "P4/n", "property": "relaxed structure and formation energy", "method": {"name": "r²SCAN", "program": "our DFT code", "known_error": "On compounds other than oxides and halides in our tests, it missed measured formation enthalpies by 0.06 eV per atom and volumes by 1.6% on average. Its competing phases and elements may have used any of our builds. Put on one zero, their energies agreed within 0.13 meV per atom in nine of ten, but about one magnetic run in fifty ended in another state."}, "notes": ["A learned potential took the relaxation's first steps, and DFT finished it. No distortion of lower symmetry was looked for, except any that an order of spins or orbitals brings, so the crystal may be unstable against one.", "The values with spin–orbit coupling rest on a further run, with no atom moved and the spins started along c. All the others leave it out. In our tests on six compounds, our DFT code and VASP differed by 0.01 eV per atom on average in the coupling's effect on the formation energy.", "The hull is built from a list of measured and predicted phases of these elements, in the same method. Most of those were relaxed by a learned potential and then loosely by DFT, which in a few left the potential's cell as it was.", "Without spin–orbit coupling, which lowers free atoms of Tl, Pb, Bi and Po, the cohesive energy is too high.", "The states at the Fermi level are averaged over about 0.1 eV.", "A label such as Gd1 counts that element's sites, in the structure's order.", "The formation energy is relative to ferromagnetic hcp Gd, rhombohedral Bi and O₂ molecules.", "Our list of phases has no other structure of this formula, so none was compared.", "r²SCAN can choose the wrong magnetic order in a metal."], "caution": "Some of these results are doubtful; see the notes after them.", "structure": {"origin_choice": 2, "cell": {"a": 10.086, "c": 9.049}, "sites": [["Gd", "2c", 0.25, 0.25, 0.1768], ["Gd", "8g", 0.0239, 0.1673, 0.5022], ["Gd", "8g", 0.0445, 0.6449, 0.1617], ["Bi", "2c", 0.25, 0.25, 0.8172], ["Bi", "8g", 0.0549, 0.6545, 0.8013], ["O", "2c", 0.25, 0.25, 0.4349], ["O", "8g", 0.0237, 0.6294, 0.414]], "relaxed_in": "r²SCAN", "before_relaxation": {"source": "a guess, made by putting other elements into another crystal's structure, and relaxing or resizing it with learned potentials", "space_group": "P4/n", "origin_choice": 2, "cell": {"a": 10.102, "c": 9.051}, "sites": [["Gd", "2c", 0.25, 0.25, 0.1767], ["Gd", "8g", 0.024, 0.1673, 0.5017], ["Gd", "8g", 0.0453, 0.6474, 0.1624], ["Bi", "2c", 0.25, 0.25, 0.8169], ["Bi", "8g", 0.0528, 0.6536, 0.8018], ["O", "2c", 0.25, 0.25, 0.4348], ["O", "8g", 0.0225, 0.6293, 0.4128]]}}, "values": {"formation_energy_eV_per_atom": -2.235, "energy_above_hull_meV_per_atom": 0, "cohesive_energy_eV_per_atom": 5.49, "band_gap_eV": 0.0, "states_at_fermi_level_per_eV_per_atom": 0.29, "unenhanced_sommerfeld_coefficient_mJ_per_K2_per_mol_of_atoms": 0.69, "density_g_per_cm3": 9.16, "volume_Å3_per_atom": 24.23, "magnetic_order": "antiferromagnetic", "kind_of_order_is_decided_in_this_method": false, "net_moment_μB_per_formula_unit": 0.0, "formation_energy_with_spin_orbit_eV_per_atom": -2.22, "band_gap_with_spin_orbit_eV": 0.0, "states_at_fermi_level_with_spin_orbit_per_eV_per_atom": 0.3, "dimensions_of_bonding": 3, "is_polar": false, "nearest_neighbours_Å": {"Gd–O": 2.24, "Gd–Bi": 3.16}, "neighbours": {"Gd1": "1 O at 2.34 Å, 5 Bi (4 at 3.23 and 1 at 3.25 Å) and 4 Gd at 3.82 Å", "Gd2": "4 O at 2.24 to 2.50 Å, 4 Bi at 3.38 to 3.78 Å and 7 Gd at 3.41 to 3.91 Å", "Gd3": "1 O at 2.30 Å, 5 Bi at 3.16 to 3.26 Å and 2 Gd at 3.65 and 3.73 Å", "Bi1": "5 Gd (4 at 3.16 and 1 at 3.25 Å) [4 more Gd at 3.74 Å]", "Bi2": "7 Gd at 3.19 to 3.44 Å [1 more Gd at 3.78 Å]", "O1": "5 Gd (1 at 2.34 and 4 at 2.50 Å) [OGd₅ square pyramid]", "O2": "4 Gd at 2.24 to 2.33 Å"}, "lowest_mixture_of_other_formulas": [{"formula": "Gd2O3", "space_group": "Ia-3", "share_of_atoms": 0.439, "formation_energy_eV_per_atom": -3.722, "structure_is_from": "the Materials Project"}, {"formula": "GdBi", "space_group": "Fm-3m", "share_of_atoms": 0.316, "formation_energy_eV_per_atom": -1.09, "structure_is_from": "the Materials Project"}, {"formula": "Gd4Bi3", "space_group": "I-43d", "share_of_atoms": 0.246, "formation_energy_eV_per_atom": -0.988, "structure_is_by_analogy": true}], "energy_above_that_mixture_meV_per_atom": -15}, "notes_on_the_results": {"notes": ["Through its 1 O, Gd1 shares corners with 4 Gd (Gd–O–Gd 104°). Through its 4 O, Gd2 shares edges with 3 Gd, and corners with 7 Gd (Gd–O–Gd 104 to 152°). Through its 1 O, Gd3 shares corners with 3 Gd (Gd–O–Gd 107 to 115°). That count leaves out Bi.", "The relaxed crystal is itself among the listed phases, one built by analogy with a form of Sm₉Sb₅O₅.", "The magnetic order is undecided, since the lowest states are too close to rank with confidence."]}, "run_times": {"relaxation_and_ground_state": ["The learned potential PET-OMat, first guess at the structure, which DFT may not use (38 atoms): 12 s on 4 vCPUs (AMD EPYC).", "Our DFT code, r²SCAN single point, 84 runs (spin-polarised): from 21 s (38 atoms, 36 k-points, light settings) to 6.5 min (38 atoms, 96 k-points) on 16 vCPUs, summing to 1.7 h.", "Our DFT code, r²SCAN relaxation, 4 runs (38 atoms, spin-polarised): from 83 s (54 k-points, 5 steps) to 7.7 min (96 k-points, 5 steps) on 16 vCPUs (AMD EPYC), summing to 17 min.", "Our DFT code, r²SCAN single point with band energies (38 atoms, 96 k-points, bands at 152 k-points, spin-polarised): 8.2 min on 16 vCPUs (AMD EPYC).", "Our DFT code, r²SCAN single point with density of states (38 atoms, 24 k-points, 192-point k-mesh for the density of states, spin-polarised): 3.6 min on 16 vCPUs (AMD EPYC).", "Our DFT code, r²SCAN+SOC single point with density of states (38 atoms, 24 k-points, 192-point k-mesh for the density of states): 10 min on 16 vCPUs (AMD EPYC).", "Together these used 37 vCPU-hours."]}}